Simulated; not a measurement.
{"formula": "Ba2ZrS4", "space_group": "I4/mmm", "property": "point defect", "of": {"defect": "Eu on Ba's site"}, "method": {"name": "r²SCAN+rVV10 supercell at one k-point, searched from several starting structures in PBEsol, corrected for its size, and set against HSE06's band edges", "program": "VASP 6.6.1, with our DFT code for the band edges and the permittivity, and pydefect 0.10.1 for the correction", "known_error": "Levels of a 4f shell weren't checked against measurement, but in r²SCAN Eu's lay 1.1 and 2.9 eV nearer the valence band, in two crystals, than an empirical model of spectra puts them; formation energies were 0.5 eV off for Schottky and Frenkel pairs, nearly all in halides, and a like calculation of neutral oxygen vacancies was 0.8 eV off."}, "notes": ["Charges from +1 to −1 were calculated, in a supercell of 56 atoms whose images lie 9.9 Å apart. There, at one mean-value k-point, away from Γ, VASP relaxed ten defect structures with PBEsol, and then, with r²SCAN+rVV10, the best at each charge that the defect held. A relaxation stops, often at its first step in the second functional, once it is predicted to gain under 4 meV more in the first or 8 meV in the second, and that gain is counted. One that runs out of steps may have up to 50 meV left. The size correction (after Kumagai and Oba) uses a static permittivity of 17 to 47 by axis.", "Each charge's spin was set by Hund's rule. Only the nearest neighbours are listed, so longer bonds may be left out."], "caution": "Some of these results are doubtful; see the notes after them.", "structure": {"cell": {"a": 4.959, "c": 15.761}, "sites": [["Ba", "4e", 0, 0, 0.3582], ["Zr", "2a", 0, 0, 0], ["S", "4c", 0, 0.5, 0], ["S", "4e", 0, 0, 0.1636]], "relaxed_in": "r²SCAN+rVV10", "starting_structure": "a calculated one from the Materials Project"}, "values": {"stable_charges": null, "transition_levels": null, "formation_energy_with_fermi_level_at_valence_band_top_eV": null, "formation_energy_with_fermi_level_in_mid_gap_eV": null}, "ground_state": {"method": "r²SCAN+rVV10", "program": "our DFT code", "energy_above_hull_meV_per_atom": 0, "magnetic_order": "none"}, "notes_on_the_results": {"notes": ["The band edges are HSE06's, by our DFT code, 1.4 eV apart. Aligned by the mean electrostatic potential, HSE06's valence-band top lies 0.35 eV below r²SCAN+rVV10's, and its conduction-band bottom 0.12 eV above r²SCAN+rVV10's, whose gap is 0.89 eV with the supercell's settings. Unless it is said below, a deep level stays put while those edges move, so its depth changes by that edge's shift.", "The defect's levels aren't settled, since at a charge of 0 a run didn't finish or didn't settle.", "The study goes on without counting those runs of the defect, so none of the numbers below is settled. Started from the distortion around one of the defect's states, the perfect supercell falls by 0.10 eV in PBEsol, and each state's energy may hold a gain of that kind. As the Fermi level rises through the gap, the defect's charge goes from +1 to 0. (+1/0) lies 0.85 eV above the valence-band top and 0.51 eV below the conduction-band bottom.", "At a charge of +1, with six unpaired electrons and 94% of the atoms' spin on one Eu, it has 7 S at 2.85 to 3.66 Å, where Ba had 9 S at 3.07 to 3.52 Å (of which 2 S are now 3.79 to 4.10 Å away), and lies 0.4 Å off the site. At a charge of 0, with seven unpaired electrons and 97% of the atoms' spin on one Eu, it has 7 S at 2.99 to 3.59 Å, where Ba had 9 S at 3.07 to 3.52 Å (of which 2 S are now 3.75 to 4.09 Å away), and lies 0.3 Å off the site.", "Formation energy, not settled: 0.42 eV with the Fermi level in mid-gap (−0.26 eV at the valence-band top and 0.59 eV at the conduction-band bottom), under the conditions of growth that favour the defect most, with chemical potentials, counted from the elements at 0 K, of −2.95 eV for Eu and −2.89 eV for Ba, in equilibrium with solid Ba₃Zr₂S₇ from the Materials Project and solid EuS from the Materials Project. Where the energy is below zero, the defect would form until it had moved the Fermi level.", "At a charge of 0 the defect can capture a hole from the valence-band top, which frees 0.85 eV. Its luminescence isn't settled, since its levels aren't, so these numbers are only for information. The atoms then move, by 3.0 amu^½ Å in mass-weighted distance, and give 0.36 eV to phonons, so the emission peaks at 0.49 eV. Of that relaxation, 0.15 eV is the correction for the cell's size, mostly for the ions' polarisation beyond it. The motion and its forces are only those within the cell. By the forces that set off that motion, the phonons' mean energy is 14 meV, and so the Huang–Rhys factor is 25. That makes the band 0.17 eV wide at half its height in the cold, and 0.32 eV at 300 K. The two states' parabolas cross 0.17 eV up, which is the classical barrier to capture without light. Any error in HSE06's gap passes into these energies.", "At a charge of 0 at least one starting structure didn't settle, or rearranged the whole cell, and is left out. Where Eu has a partly filled d or f shell, its levels are less sure, since r²SCAN misplaces such a shell. Spin–orbit coupling is left out, though it is strong in the f shell of Eu.", "The remaining notes are on the crystal's structure and ground state.", "At its size, the gap in r²SCAN+rVV10 is typically 20 to 40% too narrow, by our tests, and can be under half the real one."]}, "run_times": {"this_property": ["Our DFT code, r²SCAN single point, 2 runs (7 atoms): 6 s (75 k-points) and 11 s (243 k-points) on 4 vCPUs (AMD EPYC).", "Our DFT code, r²SCAN single point with band energies, 3 runs (7 atoms, 147 k-points): from 7 s (bands at 4 k-points) to 12 s (bands at 66 k-points) on 4 vCPUs (AMD EPYC), summing to 28 s.", "Our DFT code, HSE06 single point with band energies (7 atoms, 72 k-points, bands at 1 k-point): 32 s on 16 vCPUs (AMD EPYC).", "Our DFT code, r²SCAN DFPT Γ-point phonons, permittivity and Born charges with their ground state (7 atoms, 147 k-points, 1,176-point k-mesh for the density and further k-points of its own for the field's response): 52 s on 16 vCPUs (AMD EPYC).", "Our DFT code, r²SCAN DFPT Γ-point phonons with their ground state (7 atoms, 512 k-points): 44 s on 16 vCPUs (AMD EPYC).", "pydefect, finite-size charge corrections, 11 runs: 2 to 3 s each on 4 vCPUs (AMD EPYC), summing to 31 s.", "Its runs, timed or not, include those on the perfect crystal, and any on an element, but not those behind its hull of competing phases."]}}